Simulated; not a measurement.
{"formula": "BiVO4", "space_group": "I4_1/a", "property": "point defect", "of": {"defect": "Cl on O's site"}, "method": {"name": "HSE06 supercell at one k-point, with the atoms held where r²SCAN left them after a search in PBEsol, and corrected for its size", "program": "VASP 6.6.1, with our DFT code for the band gap and the permittivities, and pydefect 0.10.1 for the correction", "known_error": "Twenty donors' levels were 0.13 eV from measured ones on average, but the eight deeper than 0.1 eV were 0.3 off and the worst 1.2."}, "notes": ["Charges from +1 to −1 were calculated, in a supercell of 60 atoms whose images lie 10.0 Å apart. There, at one mean-value k-point, away from Γ, VASP relaxed seven defect structures with PBEsol, and then, with r²SCAN, the best at each charge that the defect held. A relaxation stops, often at its first step in the second functional, once it is predicted to gain under 4 meV more in the first or 8 meV in the second, and that gain is counted. One that runs out of steps may have up to 50 meV left. The size correction (after Kumagai and Oba) uses a static permittivity of 67 to 90 by axis.", "Only the nearest neighbours are listed, so longer bonds may be left out.", "In such a compound of Bi and V, HSE06's gap may be too wide as well as too narrow, and the levels' depths err with it.", "The remaining notes are on the crystal's structure and ground state.", "With spin–orbit coupling a gap in r²SCAN is usually too narrow, so it needn't be nearer the real one than the gap without."], "caution": "Some of these results are doubtful; see the notes after them.", "structure": {"origin_choice": 2, "cell": {"a": 5.121, "c": 11.621}, "sites": [["Bi", "4a", 0, 0.25, 0.125], ["V", "4b", 0, 0.25, 0.625], ["O", "16f", 0.1391, 0.0011, 0.7037]], "relaxed_in": "r²SCAN", "starting_structure": "a measured one from the Crystallography Open Database"}, "values": {"host_band_gap_eV": 3.29, "stable_charges": [1, 0], "transition_levels": [{"charges": "+1/0", "above_valence_band_eV": 1.87, "below_conduction_band_eV": 1.42}]}, "ground_state": {"method": "r²SCAN", "program": "our DFT code", "energy_above_hull_meV_per_atom": 0, "magnetic_order": "none"}, "notes_on_the_results": {"notes": ["VASP then ran HSE06 on two of the defect's structures and on the perfect cell, with the atoms held. Those are the states that were stable in r²SCAN or might become so, and the hybrid hasn't tested any other charge. The valence-band top is the perfect cell's highest level, moved by r²SCAN's step from its k-point to the true top, and the gap of 3.3 eV is HSE06's by our DFT code. These values leave out spin–orbit coupling, which narrows the ground state's gap by 0.14 eV.", "As the Fermi level rises through the gap, the defect's charge goes from +1 to 0. (+1/0) lies 1.87 eV above the valence-band top and 1.42 eV below the conduction-band bottom. No negative state was found to be stable in the gap.", "Counting from the valence-band top, the study from r²SCAN's energies, in the same gap, has (+1/0) at 2.23 eV.", "At a charge of +1, it has 1 V at 2.38 Å, 2 Bi at 2.71 to 2.78 Å and 4 O at 2.79 to 2.90 Å, where O had 1 V at 1.72 Å, 2 Bi at 2.43 to 2.47 Å and 4 O at 2.77 Å, and one V atom has moved 0.8 Å away from the defect's site. At a charge of 0, with one unpaired electron and 86% of the atoms' spin on one V, it has 1 V at 2.35 Å, 2 Bi at 2.71 to 2.76 Å and 1 O at 2.83 Å, where O had 1 V at 1.72 Å, 2 Bi at 2.43 to 2.47 Å and 1 O at 2.78 Å, and one V atom has moved 0.8 Å away from the defect's site.", "At a charge of −1 the extra electrons spread widely from each of the search's usual starting structures that settled in PBEsol, whose conduction band lies too low. So three distorted starting structures were relaxed again at a k-point where that band lies 0.13 eV higher. None gave a settled structure with those electrons localised in the gap. A DX centre isn't ruled out.", "The remaining notes are on the crystal's structure and ground state.", "The crystal's relaxation began in space group C2/c with 12 atoms in the primitive cell, and ended within 0.03 Å of the higher symmetry of space group I4_1/a.", "Without spin–orbit coupling, a wide gap in r²SCAN of an oxide of Bi is typically within about 10% of the measured edge of absorption."]}, "run_times": {"this_property": ["Our DFT code, r²SCAN single point (12 atoms, 75 k-points): 6 s on 4 vCPUs (AMD EPYC).", "Our DFT code, HSE06 single point with band energies (12 atoms, 75 k-points, bands at 5 k-points): 73 s on 16 vCPUs (AMD EPYC).", "Our DFT code, r²SCAN single point with band energies (12 atoms, 128 k-points, bands at 4 k-points): 7 s on 4 vCPUs (AMD EPYC).", "Our DFT code, r²SCAN DFPT Γ-point phonons, permittivity and Born charges with their ground state (12 atoms, 128 k-points, further k-points of its own for the field's response): 29 s on 16 vCPUs (AMD EPYC).", "Our DFT code, r²SCAN DFPT Γ-point phonons with their ground state (12 atoms, 432 k-points): 52 s on 16 vCPUs (Intel Xeon).", "pydefect, finite-size charge corrections, 7 runs: 2 to 3 s each on 4 vCPUs, summing to 15 s.", "Its runs, timed or not, include those on the perfect crystal, and the semilocal search for the defect's structures."]}}